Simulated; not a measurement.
{"formula": "SbSeF", "space_group": "P3m1", "property": "band gap under pressure", "method": {"name": "r²SCAN+rVV10, from cells of slightly less and more volume with the shape and atoms relaxed, at 0 K", "program": "dft", "known_error": "In our tests of r²SCAN on nine mostly stiff crystals without moments, the gap's dE/d ln V was on average 1.0 eV from the measured one and its dE/dP 7 meV per GPa, though a soft crystal's error per GPa can be many times that."}, "notes": ["Its molecules, chains or layers are only weakly bound to one another, so the modulus, and any slope per GPa, is rough.", "The slopes leave out spin–orbit coupling, which can change them.", "The remaining notes are on the crystal's structure and ground state.", "With spin–orbit coupling a gap in r²SCAN+rVV10 is usually too narrow, so it needn't be nearer the real one than the gap without."], "caution": "Some of these results are doubtful; see the notes after them.", "values": {"gap_slope_with_pressure_meV_per_GPa": null, "gap_slope_with_log_volume_eV": null, "least_direct_gap_slope_with_log_volume_eV": null, "hydrostatic_bulk_modulus_GPa": 27.0}, "structure": {"cell": {"a": 3.95, "c": 4.698}, "sites": [["Sb", "1a", 0, 0, 0], ["Se", "1b", "1/3", "2/3", 0.3323], ["F", "1c", "2/3", "1/3", 0.8361]], "relaxed_in": "r²SCAN+rVV10", "starting_structure": "a calculated one from the Alexandria database"}, "ground_state": {"method": "r²SCAN+rVV10", "program": "dft", "energy_above_hull_meV_per_atom": 105, "band_gap_eV": 0.91, "band_gap_with_spin_orbit_eV": 0.8, "magnetic_order": "none"}, "notes_on_the_results": {"notes": ["With 2% less and more volume (steps of 0.02 in ln V), and the shape and atoms relaxed, the pressure changes by +0.59 and −0.49 GPa, which is a bulk modulus of 27.0 GPa. Each 1% of volume changes a by −0.01% and c by 1.02%.", "The r²SCAN+rVV10 gap changes by −54 meV when squeezed and by +66 meV when stretched. Those make no single slope. The squeezed side alone gives a dE/d ln V of 2.71 eV and the stretched side 3.29, and neither counts as a result.", "The least direct gap changes by −52 meV when squeezed and by +66 meV when stretched. Those make no single slope. The squeezed side alone gives a dE/d ln V of 2.62 eV and the stretched side 3.28, and neither counts as a result.", "Its elastic constants didn't settle whether the structure is mechanically stable, and these results are for it with its symmetry kept.", "The remaining notes are on the crystal's structure and ground state.", "At its size, the gap in r²SCAN+rVV10 is typically 20 to 40% too narrow, by our tests, and can be under half the real one."]}, "run_times": {"this_property": ["r²SCAN+rVV10 relaxation in a fixed cell, 5 runs (3 atoms, 800 k-points): from 11 s (1 step) to 27 s (5 steps) on 4 vCPUs (Intel Xeon), summing to 96 s.", "r²SCAN+rVV10 single point with band energies, 3 runs (3 atoms, 448 k-points): from 8 s (bands at 79 k-points) to 9 s (bands at 39 k-points) on 4 vCPUs (Intel Xeon), summing to 25 s.", "Together these used 8.1 vCPU-minutes."]}}